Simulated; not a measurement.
{"step": "CNH* → CN* + H*", "face": "CoSi(100)", "about": "Part of a network of reactions for the thermal atomic layer deposition of CoSi on itself. The slab was cut from the crystal at rev-vdW-DF2's lattice (a = 4.419 Å), and is 7.5 Å thick, with its lowest 50% of atoms held and Co and Si outermost. In rev-vdW-DF2 it had the lowest surface energy, by only 1 to 3%, of 29 endings of 6 low-index faces that aren't polar, each in its smallest cell, at chemical potentials midway between those of the film's equilibria with its two neighbouring solids. In rev-vdW-DF2's tests of this slab with Cl, CO and an adatom, a finer k-mesh than the energies' moved an energy of adsorption by up to 0.008 eV (0.5%), a wider cell (where the site was the same) by 0.005 eV (0.3%), and more held layers by 0.01 eV (0.7%), where the percentages are of those energies' mean size. The clean slab has no moment in rev-vdW-DF2, but r²SCAN+rVV10 has a magnetic state that is 20 meV an atom lower, which isn't used.", "method": "Plane-wave PAW DFT in our DFT code. rev-vdW-DF2 made the structures and vibrations, from starts that learned potentials proposed, and r²SCAN+rVV10, optB88-vdW and RPBE are single points on those structures. optB88-vdW is close kin to rev-vdW-DF2, so their agreement shows little, and RPBE has no dispersion, so it binds large fragments too weakly. A star marks what is adsorbed. Each fragment is alone in its cell on a clean face, where a film that grows is crowded and rough. Energies are electronic, with no zero-point energy unless they say so. The slab is Co48Si48, with its lowest 48 atoms held, in a cell of 1.17 nm² by 25 Å, with a dipole correction. Its k-mesh is 2×2 shifted for structures and 3×3 for energies, which are extrapolated from a Gaussian smearing of 0.2 eV. Each energy had a search for lower electronic states. rev-vdW-DF2's also tested for a magnet, and the other methods have spin only where it found one. Wavenumbers are with the slab held still, so by the reduced mass the stretch of a bond to one of its atoms is too low, by up to about half where that atom is much the lighter. Reactants and products are each at their lowest found, and apart, from runs that aren't among those timed here. Atoms count as bonded within 1.22 times the sum of their covalent radii plus 0.1 Å, and hollows of different stacking aren't told apart.", "search": "The learned potential PET-MAD began 18 scans and 40 guesses with the bonds half made, and refined the lowest, which it also tried at 24 other places. Another learned potential climbed from 32 copies of the lowest tops. DFT tried 3 of the lowest paths, and a lower one may exist. Moves between sites and conformers are taken to be faster than the step. One calculator jumped between all these structures, which is the likely cause of any warning on its trajectory's energy.", "known_errors": ["Against 15 barriers of small molecules on Ru, Rh, Ir and NiAl, derived from measurements (three are those of functionals that match molecular beams, one of them RPBE), the mean absolute error was 0.41 eV (46% of the mean size) in rev-vdW-DF2, 0.50 (55%) in r²SCAN+rVV10, 0.35 (39%) in optB88-vdW and 0.16 (18%) in RPBE. On average rev-vdW-DF2 put the 7 from the gas 0.56 eV (77%) too low, the 5 splittings on the surface 0.29 eV (31%) too low and the 3 recombinations 0.28 eV (22%) too high. In rev-vdW-DF2, 29 differences between them of over 0.2 eV (0.87 on average) were 58% off, and 86% had the right sign. So rev-vdW-DF2 missed our pass mark (0.2 eV and 25%, with differences under 50% off and 85% right in sign). RPBE met it. Trends between faces are barely tested. No measured case had a halogen, a precursor or a large ligand, or was on Mo or a silicide.", "A random 162 steps were searched again on PET-MAD alone, about three times as hard and from another seed. In rev-vdW-DF2 its top was over 0.1 eV lower (about 14% of a typical barrier) in 24, and that much higher in 11. Only 10 of the lower ones were converged saddles that lead to the products, and those were at most 0.5 eV lower.", "As a test of the program alone, VASP made r²SCAN+rVV10 single points on the same structures for 1099 steps of smaller fragments without spin. Its barriers differed from our DFT code's by a mean 0.004 eV (0.6% of their mean size), and by at most 0.03."], "outcome": "The top is a saddle that was converged on DFT's forces, with a negative curvature along its mode. DFT relaxations from its two sides gave the structures before and after it. Those could stop at 0.05 eV/Å, so either may be a shelf and no true minimum.", "top_above_the_reactants_eV": {"rev-vdW-DF2": 1.09, "r²SCAN+rVV10": 1.18, "optB88-vdW": 1.1, "RPBE": 1.22, "range": "0.13 eV, 11% of their mean size (0.09 eV without RPBE)"}, "reaction_energy_eV": {"rev-vdW-DF2": 0.38, "r²SCAN+rVV10": 0.31, "optB88-vdW": 0.38, "RPBE": 0.5, "range": "0.19 eV, 48% of their mean size (0.07 eV without RPBE)", "signs": "agree"}, "rates": {"about": "By transition-state theory, at kT/h over the highest in free energy of the top and the two sides, with no tunnelling, diffusion or count of equivalent paths. Where two fragments meet, a constant is per site, and is to be multiplied by both coverages. The adsorbate's atoms vibrate harmonically on a rigid slab, with imaginary modes and those under 50 cm⁻¹ raised to that, which understates the entropy of what is loosely bound.", "°C": [200, 300, 400], "forward": {"rev-vdW-DF2_zero_point_change_to_the_top_eV": -0.16, "rev-vdW-DF2_prefactor_over_the_top_at_300_°C_per_s": "4.8e+11", "log10_rate_constant_per_s": {"rev-vdW-DF2": [1.8, 3.5, 4.7], "r²SCAN+rVV10": [0.8, 2.7, 4.0], "optB88-vdW": [1.7, 3.4, 4.7], "RPBE": [0.4, 2.4, 3.7], "range": [1.4, 1.1, 1.0], "range_without_RPBE": [1.0, 0.8, 0.7]}}, "backward": {"rev-vdW-DF2_zero_point_change_to_the_top_eV": -0.08, "rev-vdW-DF2_prefactor_over_the_top_at_300_°C_per_s": "1.8e+13", "log10_rate_constant_per_s": {"rev-vdW-DF2": [6.5, 7.7, 8.6], "r²SCAN+rVV10": [4.7, 6.3, 7.4], "optB88-vdW": [6.4, 7.7, 8.6], "RPBE": [6.4, 7.6, 8.5], "range": [1.8, 1.4, 1.2], "range_without_RPBE": [1.8, 1.4, 1.2]}}}, "in_rev-vdW-DF2": {"apart": {"CNH*": "C to 1 Co", "CN*": "C to 1 Co and 1 Si; N to 1 Si", "H*": "H to 1 Co and 1 Si"}, "along_the_path": {"before": {"eV_against_the_top_on_the_structures_mesh": -1.09, "parting_N2–H3_Å": 1.01, "bonded": "C to 1 Co"}, "top": {"eV_against_the_top_on_the_structures_mesh": 0.0, "parting_N2–H3_Å": 1.48, "bonded": "C to 1 Co; H to 1 Co"}, "after": {"eV_against_the_top_on_the_structures_mesh": -0.49, "parting_N2–H3_Å": 4.17, "bonded": "C to 1 Co; H to 1 Co and 1 Si"}}, "at_the_top": {"bonds_to_the_slab_Å": {"C1–Co(s)": [1.84], "H3–Co(s)": [1.74]}, "own_bonds_Å": {"C1–N2": 1.19}, "bader_charge_e": -0.51, "bader_charges_e": {"C1": 0.61, "N2": -1.22, "H3": 0.1}, "work_function_eV": {"clean": 4.79, "with_it": 5.38}, "d_band_centre_of_the_bonded_atoms_when_clean_eV": -1.05, "largest_move_of_a_slab_atom_Å": 0.14, "wavenumbers_cm-1": "1054i 91 243 371 395 451 541 850 1920", "structure_Å": "C1 0.00 0.00 1.59; N2 0.71 0.69 2.26; H3 1.53 1.49 1.32; Co(s) -0.70 -0.70 0.04; Co(s) 2.30 2.38 0.04"}}, "run_times": ["a search for a fragment's poses with the learned potential PET-MAD (99 atoms): 465 s on 16 vCPUs (AMD EPYC).", "a search for a step's saddles with the learned potential PET-MAD (99 atoms): 1,705 s on 16 vCPUs (AMD EPYC).", "rev-vdW-DF2 search for a saddle and its ends in our DFT code, with the learned potential PET-MAD choosing the steps, 2 runs (99 atoms): 854 to 857 s each on 16 vCPUs (AMD EPYC).", "rev-vdW-DF2 relaxation of a slab in our DFT code (96 atoms): 26 s on 16 vCPUs (AMD EPYC).", "rev-vdW-DF2 single point on a slab in our DFT code, with a search for lower electronic states, 3 runs (96 to 99 atoms): 18 to 655 s each on 16 vCPUs (AMD EPYC).", "r²SCAN+rVV10 single point on a slab in our DFT code, with a search for lower electronic states, 2 runs (96 to 99 atoms): 173 to 237 s each on 16 vCPUs (AMD EPYC).", "optB88-vdW single point on a slab in our DFT code, with a search for lower electronic states, 2 runs (96 to 99 atoms): 42 to 81 s each on 16 vCPUs (AMD EPYC).", "RPBE single point on a slab in our DFT code, with a search for lower electronic states, 2 runs (96 to 99 atoms): 36 to 77 s each on 16 vCPUs (AMD EPYC).", "searches for saddles and their ends with a learned potential, and not DFT (99 atoms): 8 s on one shared H100.", "rev-vdW-DF2 force constants of an adsorbate by finite differences in our DFT code (99 atoms): 665 s on 16 vCPUs (AMD EPYC)."]}